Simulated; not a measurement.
{"formula": "ScNi2In", "space_group": "P6_3/mmc", "property": "orbital make-up of the electronic states", "method": {"name": "r²SCAN, with Löwdin's projections of the states", "program": "our DFT code", "known_error": "In our tests on 61 crystals, our DFT code and VASP agreed within 0.05 eV on a centre and 1 point on a share nine times in ten, but another choice of orbitals often changes a share by 10 to 60% of itself, and typically moves a centre by 0.1 eV, or by 0.3 for an early metal's d and 0.7 for a metal's p."}, "notes": ["Our DFT code projects the states on free atoms' orbitals, made orthogonal by Löwdin's method, and our own script averages over energy, so counts and shares are approximate.", "A shell's centre is the mean energy of the middle 80% of its filled states, over all its element's atoms, and its marks are the means around their 10% and 90% points. Its count includes its share of the bonds, so a formally empty shell has one too.", "Energies are from the Fermi level, and states are counted down to −12 eV, or −17 for Sc 3d, In 5s and In 5p. A shell may have gaps between its marks, so its centre is a mean and needn't be a level. Weight in a distant band can pull a mark far out, and the centre too.", "Densities of states are of both spins, and are converged to about 5%, except beside narrow peaks and in dips. Those at the Fermi level are averaged over about 0.1 eV, so beside a steep edge they take in its tail.", "The rest of the states lies in shells that aren't named, such as most elements' outer s, or in no orbital, as between the atoms. Most metals' empty p shells aren't projected on, so their neighbours' counts and shares take in part of that weight.", "The d shell of Sc is wide enough to take in part of the neighbours' states, so its weight in the filled states and at the Fermi level can be too high.", "These states are calculated without spin–orbit coupling, which would split In 5p."], "caution": "The crystal's structure or ground state is in some doubt; see the notes after the results.", "structure": {"cell": {"a": 4.345, "c": 7.613}, "sites": [["Sc", "2a", 0, 0, 0], ["Ni", "4f", "1/3", "2/3", 0.5941], ["In", "2c", "1/3", "2/3", 0.25]], "relaxed_in": "r²SCAN", "starting_structure": "a calculated one from the Open Quantum Materials Database"}, "values": {"filled_shells": {"Sc 3d": {"electrons_per_atom": 1.9, "centre_eV": -2.17, "lower_mark_eV": -5.0, "upper_mark_eV": -0.4}, "Ni 3d": {"electrons_per_atom": 8.9, "centre_eV": -1.77, "lower_mark_eV": -2.9, "upper_mark_eV": -0.7}, "In 5s": {"electrons_per_atom": 1.2, "centre_eV": -6.37, "lower_mark_eV": -8.0, "upper_mark_eV": -2.8}, "In 5p": {"electrons_per_atom": 2.7, "centre_eV": -2.89, "lower_mark_eV": -5.2, "upper_mark_eV": -0.5}}, "states_at_the_fermi_level_per_eV_per_atom": 0.66, "mean_states_per_eV_per_atom_in_ranges_from_the_fermi_level": {"−1.5 to 0 eV": 1.37, "−0.3 to 0 eV": 0.81, "0 to 0.3 eV": 0.56, "0 to 1.5 eV": 0.42}, "shares_at_the_fermi_level_percent": {"Ni 3d": 49, "Sc 3d": 21, "In 5p": 20, "In 5s": 1, "the rest": 9}, "states_at_the_fermi_level_per_eV_per_atom_of_its_element": {"Sc 3d": 0.55, "Ni 3d": 0.64, "In 5s": 0.028, "In 5p": 0.53}}, "ground_state": {"method": "r²SCAN", "program": "our DFT code", "energy_above_hull_meV_per_atom": 31, "magnetic_order": "none"}, "notes_on_the_results": {"notes": ["Within 1.5 eV of the Fermi level the density of states, per eV and atom and averaged over about 0.1 eV, is highest (2.83) at −1.25 eV. It stays above half of that from −2.53 to −1.07 eV, which reaches beyond those 1.5 eV. Within 1.5 eV of the Fermi level it is lowest (0.26) at +0.60 eV.", "The remaining notes are on the crystal's structure and ground state.", "Another structure of this formula, one from the Materials Project in space group Fm-3m, lies 23 meV per atom below the crystal."]}, "run_times": {"this_property": ["Our DFT code, r²SCAN single point with density of states (8 atoms, 500 k-points, 2,916-point k-mesh for the density of states): 37 s on 4 vCPUs (AMD EPYC)."]}}